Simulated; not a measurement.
{"formula": "LaRu2Si2", "space_group": "I4/mmm", "property": "vacancy", "of": {"defect": "Si vacancy", "charge": 0}, "method": {"name": "r²SCAN supercell, relaxed in a fixed cell", "program": "dft", "known_error": "In 25 pure metals the vacancy's energy was 0.3 eV from the measured one on average and up to 1.1 eV off; no alloy or metallic compound was checked, and of magnetic compounds only two oxides, whose O vacancies were 0.3 and 0.9 eV too high."}, "notes": ["It is in a supercell of 50 atoms that repeats every 9.5 Å.", "In the compound the chemical potential of Si is at most its element's, and wherever it is lower, the vacancy costs less by as much."], "values": {"formation_energy_with_its_atom_put_in_its_element_eV": 4.73, "the_same_with_no_atom_moved_eV": 4.89, "element_as": "Si (space group Fd-3m)", "change_of_net_moment_muB": 0.0}, "structure": {"cell": {"a": 4.228, "c": 10}, "sites": [["La", "2a", 0, 0, 0], ["Ru", "4d", 0, 0.5, 0.25], ["Si", "4e", 0, 0, 0.3583]], "relaxed_in": "r²SCAN", "starting_structure": "a calculated one from the Materials Project"}, "ground_state": {"method": "r²SCAN", "program": "dft", "energy_above_hull_meV_per_atom": 0, "magnetic_order": "none"}, "notes_on_the_results": {"notes": ["Relaxing moves the nearest atoms: 4 Ru by 0.02 Å inwards; 1 Si by 0.12 Å outwards.", "A learned potential (PET-OMat) gave DFT its first guess, and found no other low minimum by pushing the atoms around this vacancy."]}, "run_times": {"this_property": ["The learned potential PET-OMat, relaxations of a supercell with a vacancy (49 atoms, 1 defect position): 22 s on 16 vCPUs (Intel Xeon).", "r²SCAN relaxation in a fixed cell, 2 runs (3×3×3 k-mesh, 4 steps): 55 s (49 atoms) and 62 s (50 atoms) on 16 vCPUs (AMD EPYC).", "r²SCAN single point, 5 runs: from 21 s (5 atoms, 1,750 k-points) to 3.7 min (49 atoms, 175 k-points) on 16 vCPUs (AMD EPYC), summing to 7.4 min.", "r²SCAN single point (5 atoms, 270 k-points): 10 s on 4 vCPUs (AMD EPYC).", "Together these used 2.6 vCPU-hours.", "Its runs, timed or not, include those on the perfect crystal, but not any shared ones behind its element's energy."]}}